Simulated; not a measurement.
{"material": "amorphous SiO₂/largely crystalline HfO₂ with an oxide layer of 75% Li and 25% Pr", "family": "dipole layers between amorphous silica and largely crystalline hafnia", "design": {"dopant": "Pr", "codopant": "Li", "share": 75}, "added_cations_1e14_per_cm2": {"Li": 5.44, "Pr": 1.81}, "method": "Learned potentials made this structure. NEP89 quenched the two films, and PET-MAD relaxed them, and then, with every mass set to 25 u, melted the middle of the stack at 5000 K, held it at 3200 K for 4.5 ps, cooled it to 1400 K in 9 ps and then to 100 K, and relaxed it. r²SCAN in our DFT code at 500 eV (PAW, Γ point, dipole correction) then relaxed it for up to 12 steps, towards 0.12 eV/Å. Atoms tagged 0 stayed where the potentials put them, and those tagged 2 moved as one body. The undoped stacks' and crystalline oxides' values were calculated beforehand in our DFT code, with the same PAW files. A threshold shift is the vacuum step of a blank, which is the same stack with a layer of HfO₂, less this stack's. The learned potential is poor for open 4f shells, so it melted La in place of Pr, and only the DFT relaxation tells the two apart. There Pr is trivalent, with its 4f electrons held in the core, so their levels are left out of the gap.", "check_against_measurements": "This method missed its check: for six elements, differences between mean shifts were 0.32 V off, where 0.25 was allowed and predicting no change gives 0.44. That supports a large change's direction, and not its size. The other quantities are unchecked. No measured shift was compared for Li. No measured shift was compared for Pr.", "limits": "There is no silicon channel, gate metal or fixed charge, and the layer was put at the interface by hand. The potentials have no explicit long-range electrostatics. PET-MAD's energies favour large dipoles more than r²SCAN's do, so it probably exaggerates differences between layers. The slab's free faces can set its gap. The melt's height is fixed by an assumed volume for each oxide, which the added thickness mostly repeats.", "note": "This is one small glass. Its step scatters from glass to glass by 0.6 to 1.2 V, depending on the layer, so only the mean of many is a prediction. A state's shares are as our DFT code divides it among the atoms, and another division would give other shares.", "caution": "Some of these results are doubtful; see the notes after them.", "zero_of_the_shifts": "The blank only adds HfO₂ to HfO₂, which should shift nothing, yet its vacuum step lies 0.26 ± 0.05 V from that of the stack with no layer, for an unknown cause. So the zero of these shifts is unsure by about that much, and those from the blank were mostly more negative than the measured ones.", "threshold_shift_of_all_cells_V": {"mean": -0.906, "standard_error": 0.068, "cells": 128, "mean_from_the_stack_with_no_layer": -0.641}, "r2SCAN": {"vacuum_step_hafnia_less_silica_eV": 0.48, "slab_gap_eV": 3.54, "highest_filled_state_shares": {"O": 0.96, "Si": 0.0, "Hf": 0.04, "Pr": 0.0, "Li": 0.0}, "lowest_empty_state_shares": {"O": 0.67, "Si": 0.22, "Hf": 0.04, "Pr": 0.03, "Li": 0.04}, "threshold_shift_V": -1.228, "largest_force_left_eV_per_angstrom": 0.318, "dopants": {"Li": {"effective_coordination_number": 3.26, "oxygen_bond_angstrom": 1.986, "share_of_its_oxygens_on_Si": 0.58, "share_of_its_oxygens_on_Hf": 0.63}, "Pr": {"effective_coordination_number": 5.35, "oxygen_bond_angstrom": 2.407, "share_of_its_oxygens_on_Si": 0.91, "share_of_its_oxygens_on_Hf": 0.45}}, "Si_O_Si_bridges": 37, "oxygens_on_one_Si": 22, "O_O_bonds": 0}, "structure_from_the_learned_potentials": {"cell_angstrom": [10.5, 10.5, 28.0], "elements": "O Si Si O Si Si O O O O O O O O Si Si O Si O O Si O Si O O O O O O O O O Si Si Si Si O Si O O O O O O O O O Si Si Si O O Si O Si Si Si O O Si O Si O O O O O O O O Si O O O O Hf O Hf Hf O O Hf O O Hf O O O O O O O O O Hf O O O O Hf Hf O Hf Hf Hf O O Hf O Hf O O Hf Hf Hf O Hf O Hf Hf O Hf O O O O O O O O O O O O Hf O O Hf O O Hf Hf O O O Pr Li Li Li O Li O Li O Pr O O Li", "tags": "00111101010010011110101010000111100000111001111110000100010111100000100121211221211121122222111212121221122221222221121211111112212111122221121211111111111111", "positions_angstrom": [[3.792, 8.636, 7.792], [7.759, 6.128, 6.058], [9.806, 1.303, 9.633], [4.554, 0.934, 15.819], [10.458, 8.838, 9.094], [2.232, 9.175, 11.196], [2.529, 9.743, 5.862], [4.164, 5.491, 10.043], [0.84, 8.974, 7.666], [9.631, 7.419, 9.108], [9.82, 1.981, 8.194], [0.315, 0.647, 6.174], [0.796, 9.017, 10.456], [5.934, 2.507, 5.768], [5.158, 8.145, 8.533], [5.481, 10.145, 15.408], [7.532, 3.854, 12.008], [3.166, 1.11, 9.261], [5.878, 9.287, 16.747], [5.305, 6.587, 8.15], [1.103, 1.776, 16.847], [7.894, 6.068, 7.67], [4.206, 6.932, 10.866], [7.062, 10.428, 5.722], [4.61, 6.6, 12.367], [6.581, 5.103, 5.61], [7.075, 1.338, 7.92], [5.059, 8.904, 5.485], [7.426, 7.683, 5.649], [5.166, 8.087, 10.142], [2.236, 9.367, 12.839], [6.447, 0.579, 10.384], [7.869, 3.589, 10.471], [0.003, 4.905, 6.197], [1.467, 10.311, 6.947], [2.9, 5.617, 5.992], [6.392, 8.9, 7.79], [5.436, 4.038, 6.076], [2.053, 2.316, 12.544], [5.226, 2.775, 13.445], [6.454, 3.152, 9.742], [0.161, 3.307, 6.044], [8.515, 2.015, 5.871], [2.772, 7.653, 10.903], [1.217, 0.839, 18.197], [9.373, 1.291, 14.043], [2.864, 2.504, 10.031], [8.417, 7.713, 13.714], [6.097, 1.612, 9.22], [7.073, 1.446, 6.302], [10.377, 5.223, 7.796], [4.625, 1.343, 8.5], [3.629, 8.592, 6.156], [8.644, 4.856, 9.8], [6.535, 8.962, 6.151], [9.963, 1.967, 6.574], [4.356, 5.309, 8.415], [0.621, 1.481, 10.513], [9.2, 5.596, 5.476], [1.57, 2.77, 11.068], [3.071, 10.364, 10.388], [5.828, 3.688, 14.656], [8.7, 2.148, 10.485], [1.372, 5.433, 5.524], [4.016, 4.548, 5.404], [2.956, 5.472, 7.617], [5.168, 4.098, 7.691], [2.117, 0.875, 8.021], [2.164, 2.982, 16.885], [3.246, 7.139, 5.584], [9.157, 5.873, 8.649], [6.708, 0.093, 14.507], [4.32, 7.376, 22.596], [0.981, 4.223, 11.11], [0.823, 10.19, 22.551], [4.899, 2.331, 17.414], [3.363, 6.279, 18.226], [0.822, 3.571, 21.061], [4.323, 8.822, 21.074], [8.224, 3.899, 18.549], [6.075, 4.986, 20.579], [2.493, 4.527, 18.35], [8.065, 9.201, 18.876], [7.361, 3.162, 14.953], [4.322, 3.57, 21.063], [9.329, 6.371, 13.966], [4.257, 6.981, 15.429], [6.074, 10.236, 20.589], [0.822, 4.936, 22.536], [7.82, 10.19, 22.55], [7.824, 4.937, 22.536], [2.573, 4.984, 20.58], [9.259, 9.06, 13.532], [6.136, 5.188, 14.07], [2.774, 10.003, 18.475], [7.82, 2.132, 22.592], [1.06, 5.801, 17.355], [7.82, 7.377, 22.594], [4.936, 3.751, 15.974], [6.071, 6.232, 22.166], [9.82, 10.258, 18.487], [4.32, 2.13, 22.594], [0.822, 8.824, 21.076], [0.101, 6.339, 15.605], [5.693, 7.108, 13.962], [2.573, 2.456, 20.779], [9.572, 7.709, 20.784], [7.822, 8.823, 21.075], [9.571, 10.236, 20.594], [8.3, 2.952, 16.764], [6.071, 7.709, 20.783], [2.572, 10.237, 20.592], [9.571, 6.231, 22.166], [9.57, 0.989, 22.175], [2.572, 6.232, 22.166], [0.771, 8.95, 18.886], [10.082, 10.249, 14.925], [0.822, 2.132, 22.59], [9.724, 5.194, 18.382], [6.072, 0.985, 22.173], [0.663, 8.371, 15.425], [2.59, 8.124, 14.78], [2.887, 8.769, 16.789], [1.357, 0.819, 15.513], [0.688, 3.88, 18.993], [9.326, 6.969, 17.32], [4.322, 8.784, 18.995], [9.571, 2.457, 20.78], [4.326, 10.188, 22.548], [4.126, 0.847, 18.463], [4.323, 4.936, 22.536], [1.739, 6.336, 14.388], [9.43, 10.179, 9.299], [9.13, 9.804, 16.626], [7.722, 8.154, 17.143], [9.573, 4.984, 20.578], [6.07, 2.457, 20.78], [7.821, 3.571, 21.061], [2.573, 7.71, 20.784], [4.209, 3.586, 18.846], [4.61, 7.489, 17.425], [2.572, 0.987, 22.174], [6.784, 1.854, 17.523], [0.822, 7.376, 22.595], [9.932, 1.799, 17.007], [7.502, 1.408, 12.866], [5.6, 4.295, 12.144], [8.102, 4.831, 13.544], [1.734, 7.412, 17.974], [6.432, 6.824, 17.702], [5.832, 10.296, 18.73], [7.436, 7.757, 15.084], [7.463, 9.864, 9.374], [4.502, 9.25, 14.361], [3.282, 1.155, 13.79], [7.237, 7.484, 12.647], [9.531, 4.56, 16.355], [1.244, 5.43, 12.442]]}, "structure_after_r2SCAN": {"cell_angstrom": [10.5, 10.5, 28.0], "elements": "O Si Si O Si Si O O O O O O O O Si Si O Si O O Si O Si O O O O O O O O O Si Si Si Si O Si O O O O O O O O O Si Si Si O O Si O Si Si Si O O Si O Si O O O O O O O O Si O O O O Hf O Hf Hf O O Hf O O Hf O O O O O O O O O Hf O O O O Hf Hf O Hf Hf Hf O O Hf O Hf O O Hf Hf Hf O Hf O Hf Hf O Hf O O O O O O O O O O O O Hf O O Hf O O Hf Hf O O O Pr Li Li Li O Li O Li O Pr O O Li", "tags": "00111101010010011110101010000111100000111001111110000100010111100000100121211221211121122222111212121221122221222221121211111112212111122221121211111111111111", "positions_angstrom": [[3.792, 8.636, 7.792], [7.759, 6.128, 6.058], [9.816, 1.217, 9.582], [4.698, 0.494, 15.338], [10.422, 8.817, 9.05], [2.233, 9.074, 10.984], [2.529, 9.743, 5.862], [4.199, 5.432, 10.042], [0.84, 8.974, 7.666], [9.611, 7.403, 9.102], [9.82, 1.981, 8.194], [0.315, 0.647, 6.174], [0.734, 9.038, 10.407], [5.934, 2.507, 5.768], [5.158, 8.145, 8.533], [5.641, 9.705, 14.978], [7.648, 3.687, 11.951], [3.169, 1.106, 9.246], [6.077, 8.81, 16.279], [5.305, 6.587, 8.15], [1.292, 1.275, 16.44], [7.894, 6.068, 7.67], [4.113, 6.918, 10.768], [7.062, 10.428, 5.722], [4.259, 6.767, 12.324], [6.581, 5.103, 5.61], [7.075, 1.338, 7.92], [5.059, 8.904, 5.485], [7.426, 7.683, 5.649], [5.164, 8.065, 10.139], [2.308, 9.153, 12.604], [6.426, 0.502, 10.351], [7.945, 3.512, 10.422], [0.003, 4.905, 6.197], [1.467, 10.311, 6.947], [2.9, 5.617, 5.992], [6.392, 8.9, 7.79], [5.436, 4.038, 6.076], [1.976, 2.213, 12.538], [5.268, 2.367, 13.009], [6.452, 3.104, 9.774], [0.161, 3.307, 6.044], [8.515, 2.015, 5.871], [2.706, 7.608, 10.447], [1.492, 0.326, 17.758], [9.282, 1.03, 14.21], [2.84, 2.462, 10.05], [8.563, 7.323, 13.195], [6.097, 1.571, 9.218], [7.073, 1.446, 6.302], [10.377, 5.223, 7.796], [4.625, 1.343, 8.5], [3.629, 8.592, 6.156], [8.644, 4.802, 9.742], [6.535, 8.962, 6.151], [9.963, 1.967, 6.574], [4.356, 5.309, 8.415], [0.626, 1.312, 10.473], [9.2, 5.596, 5.476], [1.505, 2.651, 11.071], [3.097, 10.321, 10.314], [5.752, 3.39, 14.212], [8.688, 2.026, 10.407], [1.372, 5.433, 5.524], [4.016, 4.548, 5.404], [2.956, 5.472, 7.617], [5.168, 4.098, 7.691], [2.117, 0.875, 8.021], [2.353, 2.469, 16.408], [3.246, 7.139, 5.584], [9.157, 5.873, 8.649], [6.843, -0.376, 14.031], [4.542, 6.832, 22.093], [0.76, 4.021, 10.974], [1.044, 9.646, 22.048], [5.109, 1.851, 16.927], [3.512, 5.806, 17.784], [1.044, 3.026, 20.558], [4.544, 8.278, 20.571], [8.47, 3.284, 17.935], [6.296, 4.441, 20.076], [2.707, 4.028, 17.851], [8.273, 8.698, 18.398], [7.309, 2.925, 14.515], [4.543, 3.025, 20.56], [9.538, 6.006, 13.383], [4.404, 6.499, 15.039], [6.296, 9.691, 20.086], [1.043, 4.392, 22.033], [8.041, 9.646, 22.047], [8.046, 4.393, 22.033], [2.794, 4.44, 20.077], [9.37, 8.718, 13.036], [5.947, 4.863, 13.542], [3.006, 9.49, 17.995], [8.041, 1.588, 22.089], [1.236, 5.274, 16.834], [8.041, 6.833, 22.092], [4.87, 3.338, 15.53], [6.293, 5.688, 21.663], [10.047, 9.792, 18.027], [4.542, 1.586, 22.091], [1.044, 8.28, 20.573], [0.255, 5.878, 15.149], [5.803, 6.834, 13.604], [2.794, 1.911, 20.276], [9.794, 7.165, 20.281], [8.044, 8.279, 20.572], [9.792, 9.692, 20.091], [8.546, 2.351, 16.094], [6.293, 7.165, 20.28], [2.793, 9.692, 20.089], [9.793, 5.686, 21.663], [9.792, 0.444, 21.672], [2.793, 5.688, 21.663], [0.984, 8.448, 18.391], [10.214, 9.804, 14.519], [1.044, 1.588, 22.088], [9.912, 4.604, 17.857], [6.293, 0.44, 21.67], [0.805, 7.918, 14.953], [2.768, 7.634, 14.33], [3.049, 8.275, 16.323], [1.486, 0.35, 15.066], [0.911, 3.355, 18.489], [9.484, 6.422, 16.869], [4.556, 8.283, 18.512], [9.792, 1.913, 20.278], [4.548, 9.644, 22.045], [4.374, 0.341, 17.945], [4.544, 4.392, 22.033], [1.859, 5.866, 13.946], [9.379, 10.13, 9.2], [9.33, 9.272, 16.178], [7.913, 7.649, 16.708], [9.794, 4.44, 20.076], [6.292, 1.912, 20.277], [8.042, 3.027, 20.559], [2.794, 7.166, 20.281], [4.416, 3.085, 18.362], [4.793, 6.977, 16.986], [2.793, 0.443, 21.671], [6.991, 1.348, 16.884], [1.044, 6.832, 22.092], [10.148, 1.257, 16.742], [7.548, 1.247, 12.676], [5.616, 3.781, 11.662], [8.18, 4.499, 13.516], [1.877, 6.922, 17.485], [6.615, 6.294, 17.18], [6.063, 9.804, 18.236], [7.664, 7.282, 14.615], [7.441, 9.774, 9.381], [4.674, 8.787, 13.979], [3.358, 0.789, 13.42], [7.319, 7.102, 12.186], [9.697, 4.046, 15.728], [0.851, 5.254, 12.283]]}, "notes_on_the_results": {"known_limit": "Where our DFT code holds a lanthanide's 4f shell in the core, it uses pslibrary's PAW files with an added f projector. That projector was set by agreement with VASP, so a repeat in VASP isn't wholly independent. "}, "run_times": ["melt and quench of 2 cells with the learned potential PET-MAD, 64 runs (158 atoms): 2,025 to 6,160 s each on 4 vCPUs (AMD EPYC, Intel Xeon).", "r²SCAN relaxation in our DFT code, 128 runs (158 atoms): 114 to 981 s each on 16 vCPUs (AMD EPYC, Intel Xeon).", "HSE06 single point in our DFT code, 4 runs (158 atoms): 711 to 928 s each on 16 vCPUs (Intel Xeon)."]}